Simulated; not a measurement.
{"formula": "GeSiO4", "space_group": "I-4", "property": "Pockels effect", "method": {"name": "r²SCAN perturbation theory for χ⁽²⁾, the Raman tensors, the Born charges and the vibrations at Γ, in a clamped cell at 0 K and at low optical frequency", "program": "The DFT code, with our own scripts for combining those by Veithen, Gonze and Ghosez's formula", "known_error": "In our tests on ten bulk crystals with gaps over 1.5 eV in r²SCAN, a main entry was typically 16% from the measured one and 0.6 to 1.3 times it, but three or four times off against films of AlN and GaN, and other entries were rougher."}, "notes": ["r is in Voigt's notation, with x, y and z along a, b and c. Symmetry gives the entries that aren't listed, and all change sign in the inverted crystal.", "Each largest value is over all polarisations of the light and directions of the field. The field's sense, which isn't given, is the one that makes r positive, and its parts' signs follow that.", "A field E changes the refractive index n by −n³rE/2.", "The remaining notes are on the crystal's structure and ground state.", "The gap in r²SCAN is typically 20 to 30% too narrow, by our tests."], "structure": {"cell": {"a": 4.965, "c": 7.439}, "sites": [["Ge", "2a", 0, 0, 0], ["Si", "2c", 0, 0.5, 0.25], ["O", "8g", 0.1288, 0.2606, 0.1294]], "relaxed_in": "r²SCAN", "starting_structure": "a calculated one from the Alexandria database"}, "values": {"largest_r_pm_per_V": 1.72, "largest_n3r_pm_per_V": 6.3, "largest_n3r_over_the_permittivity_along_the_field_pm_per_V": 1.48, "of_the_largest_r": {"light_polarised": "at θ = 54° from z and φ = −29° from x", "field": "at θ = 56° from z and φ = −20° from x", "electrons_part_pm_per_V": 1.0, "ions_part_pm_per_V": 0.72, "clamped_permittivity_along_the_field": 4.3, "vibrations_that_give_most": [{"frequency_cm-1": 153, "part_pm_per_V": 0.62, "kinetic_energy": "96% on O"}, {"frequency_cm-1": 321, "part_pm_per_V": 0.28, "kinetic_energy": "65% on O and 34% on Ge"}, {"frequency_cm-1": 663, "part_pm_per_V": -0.16, "kinetic_energy": "43% on O, 39% on Si and 18% on Ge"}]}, "r_pm_per_V": {"r63": -1.23, "r41": -1.13, "r51": 0.99, "r13": 0.78}, "electrons_parts_pm_per_V": {"r63": -0.82, "r41": -0.81, "r51": 0.38, "r13": 0.39}, "ions_parts_pm_per_V": {"r63": -0.42, "r41": -0.33, "r51": 0.61, "r13": 0.4}, "refractive_indices_for_light_polarised": {"across c": 1.537, "along c": 1.546}}, "ground_state": {"method": "r²SCAN", "program": "dft", "energy_above_hull_meV_per_atom": 50, "magnetic_order": "none"}, "notes_on_the_results": {"notes": ["The electrons' response keeps r²SCAN's own gap, which is about 5.6 eV on its k-mesh, though a mesh can miss the band edges. The cell is clamped, as above its acoustic resonances, so the part that a piezoelectric strain adds is left out.", "The product n³r is largest for about the same light and field as r.", "The ratio of n³r to the clamped permittivity along the field is largest for about the same light and field as r."]}, "run_times": {"this_property": ["r²SCAN DFPT Raman tensors and χ⁽²⁾ with their ground state (6 atoms, 4×4×4 k-mesh, further k-points of its own for the field's response): 12 s on 16 vCPUs (AMD EPYC).", "r²SCAN DFPT Γ-point phonons, permittivity and Born charges with their ground state (6 atoms, 5×5×5 k-mesh, further k-points of its own for the field's response): 17 s on 4 vCPUs (Intel Xeon 6975P-C).", "Together these used 4.3 vCPU-minutes."]}}